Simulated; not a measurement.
{"formula": "Ta2Fe", "space_group": "P-3m1", "property": "Bader charges", "method": {"name": "r²SCAN, with Bader's analysis of the density", "program": "our DFT code", "known_error": "In our tests on over 100 crystals, our DFT code's and VASP's mean charges of an element differed by 0.01 e in the median, and by about 0.3 e at most, in perchlorates, where our DFT code's match a calculation with all the electrons."}, "notes": ["Sites are numbered by element in the order of the structure's list, and are given only where an element's atoms differ by 0.05 e or more.", "A Bader charge is not an oxidation state: in a salt it's usually smaller, and in an alloy it also counts how the atoms share the space.", "Our own script averages the atoms' charges, and gives any maximum of the density on a bond between two like atoms of a non-metal or metalloid to those atoms.", "Electrons between the atoms, as in an electride, count as an atom's unless the density has a maximum there.", "The values leave out spin–orbit coupling.", "The remaining notes are on the crystal's structure and ground state.", "r²SCAN puts the magnetic metals Cr, Fe and Co too low in energy beside many of their compounds, so one that has been made can seem unstable, most of all where that element is among its competing phases.", "r²SCAN can give a metal moments that are too large, or that the real one lacks, and can choose the wrong order."], "caution": "The crystal's structure or ground state is in some doubt; see the notes after the results.", "structure": {"cell": {"a": 4.462, "c": 5.45}, "sites": [["Ta", "1a", 0, 0, 0], ["Ta", "1b", 0, 0, 0.5], ["Ta", "2d", "1/3", "2/3", 0.1779], ["Fe", "2d", "1/3", "2/3", 0.6713]], "relaxed_in": "r²SCAN", "starting_structure": "a guess, made by putting other elements into a known structure and scaling its cell"}, "values": {"mean_charges_e": {"Ta": 0.34, "Fe": -0.67}, "charges_of_unlike_sites_e": {"Ta1": -0.21, "Ta2": 0.54, "Ta3": 0.51}, "mean_basin_volumes_Å3": {"Ta": 16.2, "Fe": 14.5}}, "ground_state": {"method": "r²SCAN", "program": "our DFT code", "energy_above_hull_meV_per_atom": 144, "magnetic_order": "antiferromagnetic"}, "notes_on_the_results": {"notes": ["The remaining notes are on the crystal's structure and ground state.", "Another structure of this formula, one built by analogy with a form of Ta₂Ni, in space group I4/mcm, lies 83 meV per atom below the crystal.", "In its magnetic order, a distortion strains the crystal by up to 0.6% and shifts atoms by up to 0.02 Å, which is averaged out in the structure that is given."]}, "run_times": {"this_property": ["Our DFT code, r²SCAN single point with Bader charges (12 atoms, 576 k-points, spin-polarised): 49 s on 16 vCPUs (AMD EPYC)."]}}